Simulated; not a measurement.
{"material": "Zr₅Pb₃ on AlN(0001)", "family": "contacts to nitride semiconductors", "design": {"semiconductor": "AlN", "face": "(0001)", "contact": "Zr5Pb3"}, "name": "Zr₅Pb₃ on AlN(0001)", "semiconductor": "AlN", "semiconductor_face": "(0001)", "contact": "Zr5Pb3", "contact_structure": "relaxed from COD 1522609", "contact_space_group": "P6_3/mcm", "spin": "none, so any magnetic order is left out", "terminating_element": null, "segregated_element": null, "method": "Periodic cells of alternating semiconductor and contact, each with two interfaces and its own orientation of the contact, which takes the strain. The learned potential PET-MAD chose each cell's endings and arrangement. Our DFT code then relaxed all but the semiconductor's middle in r²SCAN (PAW, 480 eV). A barrier joins r²SCAN's Fermi level to the bulk's HSE06 band edges through the electrostatic potential in that middle, with spin–orbit coupling in the valence edge. It is the named face's, and the interface energy is the mean of that face's and the opposite one's. The interface energy is against the bulk semiconductor and the strained contact, whose strain energy is the learned potential's, at the chemical potentials given, which are in the middle of any range that is left free, and against the pure element for any added atoms. That with no reservoir has each cell at the potentials that favour it least, of those that the two crystals allow. A relaxation has settled once its forces are under 0.12 eV/Å and the next step promises under 0.03 eV, or once they are under 0.35 eV/Å and two steps have gained under 0.03 eV.", "check_against_measurements": {"summary": "This method failed its comparison with measurements on such contacts. Against published electron barriers of 13 contacts on GaN and AlN, it was 1.16 eV off (root mean square), though studies of n-type and p-type layers differ by more than that among themselves. Within one study, the difference between two contacts was 1.00 eV off, which is worse than the 0.42 eV of predicting none. AlGaN₂, BN, most compounds and interface energies are unchecked. That comparison came before the search was made to favour stoichiometric faces, and a rerun of most of its cases was still worse than predicting none. The calculated gaps of GaN and AlN are 3.15 and 5.61 eV, against a measured 3.43 (Liu et al., MRS Proceedings) and 6.02 (Physical Review B 82, 075208, 2010). So these values are this method's, and aren't known to be a real contact's.", "properties": {}}, "notes": ["on this polar face the barrier is rough, as the potential's slope in the semiconductor's middle is followed in a straight line to the face", "every interface is clean and at 0 K; the search lets the outer 3 to 4 Å of each crystal mix, which for a reactive metal can take up most or all of the contact, as that may be only 11 Å thick", "the search is short and can miss the lowest arrangement, and the barriers have no image lowering or band bending", "the k-mesh is shifted to leave out the zone's centre, so states at a band's very edge aren't sampled; a negative barrier means that the Fermi level lies in the band, and its size is rough", "VASP supplied the band edges' small steps from the k-mesh to the true extrema, and the spin–orbit shift", "in choosing the cells, any more or less N than a stoichiometric face has was priced at whichever end of the semiconductor's range of chemical potentials favours it least", "the search could add or remove outer atoms, so the element that meets the contact needn't be the one that usually ends this face"], "caution": "Some of these results are doubtful; see the notes after them.", "electron_barrier_eV": 1.94, "hole_barrier_eV": 3.67, "hse06_band_gap_eV": 5.61, "interface_energy_J_per_m2": 1.96, "interface_energy_with_no_reservoir_J_per_m2": 2.07, "values_are": "means over the cells", "cells_without_a_result": 0, "barrier_standard_error_eV": 0.27, "barrier_standard_error_is": "from the 0.27 eV by which such a contact's cells usually scatter", "chemical_potentials_against_the_elements_eV": {"Al": -1.63, "N": -1.63, "Zr": -0.31, "Pb": -0.51}, "cells": [{"contact_face": "(0001)", "contact_strains_percent": [-4.7, -4.7], "area_angstrom2": 58.5, "formula": "Al63N63Pb19Zr29", "electron_barrier_eV": 1.94, "hole_barrier_eV": 3.67, "interface_energy_J_per_m2": 1.96, "rough_electron_barrier_at_the_opposite_face_eV": 2.25, "k_mesh": [4, 4, 1], "largest_force_eV_per_angstrom": 0.104, "relaxation_settled": true, "thickest_mixed_layer_angstrom": 1.8, "contact_atoms": 48, "contact_atoms_over_3.6_angstrom_from_the_semiconductors": 33, "structure_from_the_learned_potential": {"lattice_angstrom": [[-1.553, 8.069, 0.0], [-6.212, -5.38, 0.0], [2.082, 3.317, 43.052]], "species": ["Pb", "Pb", "Pb", "Zr", "Pb", "Zr", "Zr", "Zr", "Zr", "Pb", "Pb", "Pb", "Zr", "Zr", "Zr", "Zr", "N", "N", "N", "N", "N", "N", "N", "Al", "Al", "Al", "Al", "Al", "Al", "Al", "N", "N", "N", "N", "N", "N", "N", "Al", "Al", "Al", "Al", "Al", "Al", "Al", "N", "N", "N", "N", "N", "N", "N", "Al", "Al", "Al", "Al", "Al", "Al", "Al", "N", "N", "N", "N", "N", "N", "N", "Al", "Al", "Al", "Al", "Al", "Al", "Al", "N", "N", "N", "N", "N", "N", "N", "Al", "Al", "Al", "Al", "Al", "Al", "Al", "N", "N", "N", "N", "N", "N", "N", "Al", "Al", "Al", "Al", "Al", "Al", "Al", "N", "N", "N", "N", "N", "N", "N", "Al", "Al", "Al", "Al", "Al", "Al", "Al", "N", "N", "N", "N", "N", "N", "N", "Al", "Al", "Al", "Al", "Al", "Al", "Al", "N", "N", "N", "N", "N", "N", "N", "Al", "Al", "Al", "Al", "Al", "Al", "Zr", "Al", "Pb", "Pb", "Pb", "Zr", "Zr", "Zr", "Zr", "Zr", "Zr", "Zr", "Pb", "Pb", "Zr", "Zr", "Pb", "Pb", "Zr", "Pb", "Zr", "Pb", "Zr", "Zr", "Zr", "Zr", "Pb", "Pb", "Pb", "Zr", "Zr", "Zr", "Zr"], "cartesian_positions_angstrom": [[-4.722, 1.36, -18.101], [-2.083, 7.158, -16.539], [-1.537, 2.164, -17.375], [-5.293, -1.25, -16.729], [-4.518, 5.004, -16.021], [0.207, 1.421, -14.976], [-5.619, 1.68, -15.259], [-2.906, 0.378, -15.003], [-1.718, 4.16, -15.105], [-1.729, 6.792, -13.319], [-3.682, 3.139, -13.309], [-5.34, -1.548, -13.577], [-2.78, -1.946, -12.069], [-4.775, 0.788, -11.963], [-1.581, 1.175, -12.056], [-6.254, 3.618, -11.924], [-3.102, -0.008, -10.453], [-1.568, 2.632, -10.331], [-3.152, 5.438, -10.316], [-6.135, 0.011, -10.305], [-4.557, -2.769, -10.327], [-4.774, 2.626, -10.275], [-6.201, -5.254, -10.289], [-1.544, 4.486, -9.854], [-4.657, -0.98, -9.671], [-1.498, -0.856, -9.665], [-3.15, 1.838, -9.66], [-6.292, 1.755, -9.589], [-4.596, 4.426, -9.604], [-6.204, -3.503, -9.596], [-1.554, 4.481, -7.878], [-4.637, -0.916, -7.802], [-1.549, -0.874, -7.8], [-3.121, 1.787, -7.798], [-6.242, 1.786, -7.736], [-4.642, 4.462, -7.751], [-6.201, -3.556, -7.745], [-6.225, -0.026, -7.193], [-1.564, 2.715, -7.186], [-3.08, 5.38, -7.192], [-3.104, -0.001, -7.168], [-0.008, 0.019, -7.141], [-4.673, 2.673, -7.146], [-4.636, -2.693, -7.14], [-4.652, -2.689, -5.27], [-6.213, -0.012, -5.3], [-3.108, -0.001, -5.29], [-4.66, 2.684, -5.273], [-0.005, 0.007, -5.27], [-1.561, 2.695, -5.298], [-3.096, 5.383, -5.3], [-6.216, -3.578, -4.671], [-1.553, 4.483, -4.673], [-4.66, -0.895, -4.669], [-6.216, 1.786, -4.674], [-1.554, -0.897, -4.671], [-3.105, 1.792, -4.67], [-4.65, 4.483, -4.673], [-6.212, -3.586, -2.781], [-1.553, 4.483, -2.781], [-4.659, -0.897, -2.781], [-6.212, 1.793, -2.781], [-1.553, -0.897, -2.781], [-3.106, 1.793, -2.781], [-4.659, 4.483, -2.781], [-4.659, -2.69, -2.193], [-6.212, 0.0, -2.193], [-3.106, 0.0, -2.193], [-4.659, 2.69, -2.193], [0.0, 0.0, -2.193], [-1.553, 2.69, -2.193], [-3.106, 5.38, -2.193], [-4.659, -2.69, -0.294], [-6.212, 0.0, -0.294], [-3.106, 0.0, -0.294], [-4.659, 2.69, -0.294], [0.0, 0.0, -0.294], [-1.553, 2.69, -0.294], [-3.106, 5.38, -0.294], [-6.212, -3.586, 0.294], [-1.553, 4.483, 0.294], [-4.659, -0.897, 0.294], [-6.212, 1.793, 0.294], [-1.553, -0.897, 0.294], [-3.106, 1.793, 0.294], [-4.659, 4.483, 0.294], [-6.212, -3.586, 2.193], [-1.553, 4.483, 2.193], [-4.659, -0.897, 2.193], [-6.212, 1.793, 2.193], [-1.553, -0.897, 2.193], [-3.106, 1.793, 2.193], [-4.659, 4.483, 2.193], [-4.659, -2.69, 2.781], [-6.212, 0.0, 2.781], [-3.106, 0.0, 2.781], [-4.659, 2.69, 2.781], [0.0, 0.0, 2.781], [-1.553, 2.69, 2.781], [-3.106, 5.38, 2.781], [-4.659, -2.688, 4.698], [-6.208, 0.001, 4.694], [-3.105, 0.007, 4.692], [-4.652, 2.688, 4.692], [-0.001, 0.005, 4.694], [-1.558, 2.689, 4.693], [-3.11, 5.38, 4.693], [-6.218, -3.578, 5.256], [-1.553, 4.482, 5.248], [-4.65, -0.893, 5.257], [-6.208, 1.798, 5.249], [-1.557, -0.894, 5.249], [-3.106, 1.794, 5.277], [-4.662, 4.475, 5.258], [-6.208, 1.794, 7.161], [-1.548, 4.49, 7.159], [-1.558, -0.896, 7.161], [-6.221, -3.564, 7.185], [-4.636, -0.893, 7.184], [-4.667, 4.468, 7.186], [-3.105, 1.795, 7.228], [-0.002, 0.002, 7.688], [-3.106, 5.377, 7.701], [-6.204, 0.002, 7.703], [-4.656, -2.685, 7.714], [-4.675, 2.677, 7.762], [-3.085, -0.003, 7.762], [-1.559, 2.719, 7.754], [-0.013, 0.022, 9.58], [-3.119, 5.348, 9.6], [-6.169, 0.001, 9.599], [-4.656, -2.685, 9.675], [-4.749, 2.686, 9.73], [-3.057, -0.072, 9.73], [-1.512, 2.773, 9.715], [-4.663, 4.507, 10.219], [-4.672, -0.909, 10.231], [-6.189, -3.596, 10.185], [-1.458, -0.969, 10.282], [-6.324, 1.749, 10.284], [-1.528, 4.603, 10.297], [-3.1, 1.799, 10.665], [-1.55, 6.248, 12.484], [-3.753, 4.081, 12.86], [-0.796, 1.13, 12.78], [-4.76, 0.133, 12.9], [-4.67, -2.669, 13.307], [-1.247, 4.067, 14.267], [-6.073, 2.243, 14.321], [-2.012, -0.986, 14.373], [-4.466, 4.711, 15.888], [-5.022, -0.842, 16.008], [-6.161, -3.796, 15.662], [-3.091, 1.764, 15.687], [-1.54, 6.106, 16.486], [-5.301, 2.348, 17.611], [-2.483, -0.478, 17.705], [-6.223, -4.422, 18.409], [-4.041, 4.892, 19.111], [-1.076, 6.134, 19.703], [-0.906, 1.458, 21.122], [-1.777, 3.324, 18.03], [-4.086, 0.888, 19.82], [-5.156, -1.951, 19.967], [-2.497, -1.128, 21.322], [-5.519, 3.145, 21.12], [-2.136, 4.158, 21.62], [-1.69, 7.174, 23.044], [-4.324, -2.652, 22.932], [-3.311, 1.74, 23.181], [-0.643, 2.432, 24.478], [-5.588, 0.017, 22.511], [-5.715, 2.969, 24.638], [-2.73, -0.845, 24.826]]}, "structure_relaxed_in_r2scan": {"lattice_angstrom": [[-1.553, 8.069, 0.0], [-6.212, -5.38, 0.0], [2.514, 3.451, 42.576]], "species": ["Pb", "Pb", "Pb", "Zr", "Pb", "Zr", "Zr", "Zr", "Zr", "Pb", "Pb", "Pb", "Zr", "Zr", "Zr", "Zr", "N", "N", "N", "N", "N", "N", "N", "Al", "Al", "Al", "Al", "Al", "Al", "Al", "N", "N", "N", "N", "N", "N", "N", "Al", "Al", "Al", "Al", "Al", "Al", "Al", "N", "N", "N", "N", "N", "N", "N", "Al", "Al", "Al", "Al", "Al", "Al", "Al", "N", "N", "N", "N", "N", "N", "N", "Al", "Al", "Al", "Al", "Al", "Al", "Al", "N", "N", "N", "N", "N", "N", "N", "Al", "Al", "Al", "Al", "Al", "Al", "Al", "N", "N", "N", "N", "N", "N", "N", "Al", "Al", "Al", "Al", "Al", "Al", "Al", "N", "N", "N", "N", "N", "N", "N", "Al", "Al", "Al", "Al", "Al", "Al", "Al", "N", "N", "N", "N", "N", "N", "N", "Al", "Al", "Al", "Al", "Al", "Al", "Al", "N", "N", "N", "N", "N", "N", "N", "Al", "Al", "Al", "Al", "Al", "Al", "Zr", "Al", "Pb", "Pb", "Pb", "Zr", "Zr", "Zr", "Zr", "Zr", "Zr", "Zr", "Pb", "Pb", "Zr", "Zr", "Pb", "Pb", "Zr", "Pb", "Zr", "Pb", "Zr", "Zr", "Zr", "Zr", "Pb", "Pb", "Pb", "Zr", "Zr", "Zr", "Zr"], "cartesian_positions_angstrom": [[-4.334, 1.27, -17.733], [-2.33, 7.22, -16.577], [-1.486, 2.334, -17.293], [-5.286, -1.327, -16.701], [-4.631, 4.805, -15.933], [-0.028, 1.415, -14.882], [-5.764, 1.696, -15.186], [-3.025, 0.158, -14.808], [-1.638, 4.354, -15.064], [-1.771, 6.82, -13.278], [-3.593, 3.051, -13.37], [-5.374, -1.658, -13.479], [-2.794, -1.946, -11.985], [-4.806, 0.781, -11.961], [-1.594, 1.15, -12.015], [-6.205, 3.621, -11.991], [-3.102, -0.003, -10.399], [-1.567, 2.633, -10.264], [-3.152, 5.428, -10.235], [-6.14, 0.013, -10.245], [-4.562, -2.759, -10.256], [-4.772, 2.629, -10.247], [-6.207, -5.255, -10.234], [-1.544, 4.483, -9.844], [-4.654, -0.968, -9.659], [-1.496, -0.852, -9.651], [-3.154, 1.83, -9.663], [-6.298, 1.772, -9.593], [-4.611, 4.414, -9.591], [-6.19, -3.506, -9.59], [-1.553, 4.482, -7.838], [-4.636, -0.911, -7.767], [-1.552, -0.873, -7.763], [-3.125, 1.783, -7.77], [-6.242, 1.79, -7.712], [-4.644, 4.458, -7.714], [-6.2, -3.557, -7.711], [-6.223, -0.024, -7.201], [-1.566, 2.713, -7.195], [-3.08, 5.38, -7.199], [-3.106, 0.001, -7.164], [-0.009, 0.022, -7.146], [-4.672, 2.669, -7.147], [-4.636, -2.691, -7.144], [-4.651, -2.688, -5.253], [-6.212, -0.01, -5.284], [-3.106, 0.001, -5.268], [-4.66, 2.682, -5.256], [-0.005, 0.005, -5.254], [-1.562, 2.695, -5.282], [-3.098, 5.384, -5.284], [-6.216, -3.579, -4.683], [-1.553, 4.484, -4.685], [-4.66, -0.895, -4.679], [-6.216, 1.785, -4.684], [-1.554, -0.898, -4.68], [-3.104, 1.793, -4.678], [-4.65, 4.482, -4.683], [-6.212, -3.586, -2.781], [-1.553, 4.483, -2.781], [-4.659, -0.897, -2.781], [-6.212, 1.793, -2.781], [-1.553, -0.897, -2.781], [-3.106, 1.793, -2.781], [-4.659, 4.483, -2.781], [-4.659, -2.69, -2.193], [-6.212, 0.0, -2.193], [-3.106, 0.0, -2.193], [-4.659, 2.69, -2.193], [0.0, 0.0, -2.193], [-1.553, 2.69, -2.193], [-3.106, 5.38, -2.193], [-4.659, -2.69, -0.294], [-6.212, 0.0, -0.294], [-3.106, 0.0, -0.294], [-4.659, 2.69, -0.294], [0.0, 0.0, -0.294], [-1.553, 2.69, -0.294], [-3.106, 5.38, -0.294], [-6.212, -3.586, 0.294], [-1.553, 4.483, 0.294], [-4.659, -0.897, 0.294], [-6.212, 1.793, 0.294], [-1.553, -0.897, 0.294], [-3.106, 1.793, 0.294], [-4.659, 4.483, 0.294], [-6.212, -3.586, 2.193], [-1.553, 4.483, 2.193], [-4.659, -0.897, 2.193], [-6.212, 1.793, 2.193], [-1.553, -0.897, 2.193], [-3.106, 1.793, 2.193], [-4.659, 4.483, 2.193], [-4.659, -2.69, 2.781], [-6.212, 0.0, 2.781], [-3.106, 0.0, 2.781], [-4.659, 2.69, 2.781], [0.0, 0.0, 2.781], [-1.553, 2.69, 2.781], [-3.106, 5.38, 2.781], [-4.661, -2.691, 4.684], [-6.211, -0.004, 4.682], [-3.109, 0.005, 4.683], [-4.656, 2.687, 4.682], [-0.002, 0.003, 4.683], [-1.56, 2.686, 4.682], [-3.112, 5.376, 4.682], [-6.218, -3.58, 5.27], [-1.556, 4.479, 5.26], [-4.654, -0.898, 5.271], [-6.212, 1.794, 5.259], [-1.559, -0.897, 5.261], [-3.109, 1.792, 5.287], [-4.666, 4.475, 5.272], [-6.215, 1.794, 7.151], [-1.556, 4.479, 7.152], [-1.561, -0.901, 7.153], [-6.225, -3.57, 7.176], [-4.644, -0.899, 7.177], [-4.675, 4.465, 7.178], [-3.111, 1.791, 7.211], [-0.009, 0.001, 7.724], [-3.11, 5.371, 7.732], [-6.213, 0.001, 7.728], [-4.664, -2.691, 7.76], [-4.68, 2.674, 7.786], [-3.091, -0.01, 7.787], [-1.562, 2.709, 7.784], [-0.028, 0.021, 9.59], [-3.12, 5.342, 9.6], [-6.186, 0.006, 9.594], [-4.667, -2.689, 9.697], [-4.75, 2.688, 9.717], [-3.069, -0.076, 9.72], [-1.52, 2.758, 9.714], [-4.657, 4.51, 10.262], [-4.694, -0.899, 10.265], [-6.203, -3.612, 10.257], [-1.47, -0.981, 10.321], [-6.334, 1.757, 10.322], [-1.526, 4.593, 10.335], [-3.112, 1.793, 10.665], [-1.56, 6.26, 12.447], [-3.807, 4.032, 12.876], [-0.858, 1.145, 12.842], [-4.8, 0.114, 12.885], [-4.714, -2.706, 13.32], [-1.245, 4.032, 14.159], [-6.106, 2.304, 14.257], [-2.087, -1.055, 14.253], [-4.437, 4.731, 15.916], [-5.032, -0.803, 15.913], [-6.173, -3.824, 15.844], [-3.15, 1.755, 15.61], [-1.488, 6.11, 16.356], [-5.401, 2.527, 17.515], [-2.395, -0.555, 17.475], [-6.369, -4.756, 18.838], [-3.79, 4.734, 19.118], [-1.068, 5.832, 19.591], [-0.731, 2.903, 20.784], [-1.609, 3.255, 17.735], [-4.33, 0.621, 19.431], [-4.838, -2.236, 18.602], [-2.122, -0.594, 20.853], [-5.596, 2.939, 20.874], [-2.806, 4.608, 22.054], [-1.442, 7.335, 22.757], [-3.986, -2.452, 22.358], [-3.237, 1.633, 22.719], [-0.399, 2.027, 23.71], [-5.643, -0.115, 22.334], [-5.259, 3.255, 24.173], [-2.39, -0.88, 24.43]]}}], "notes_on_the_results": {"notes": ["in its cell the two crystals have mixed, so the interface isn't abrupt: the barrier there is that of the mixed layer found, and not of the contact's own crystal and face, and the interface energy includes the heat of that reaction, as far as this thin cell and short search let it go", "the search could add or remove atoms at the chemical potentials given, as if from a reservoir, and the interface energy includes what that gained; had the two crystals been their only source, with pure elements left over, the same cells would give 2.07 J/m², or less if those elements reacted in turn"]}, "run_times": ["structure search with the learned potential PET-MAD (174 atoms): 553 s on 16 vCPUs (Intel Xeon).", "r²SCAN relaxation in our DFT code (174 atoms): 584 s on 16 vCPUs (Intel Xeon).", "r²SCAN single point in our DFT code (174 atoms): 1,300 s on 16 vCPUs (Intel Xeon)."]}